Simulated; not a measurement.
{"formula": "Cu2Hg2SF6", "space_group": "Fd-3m", "property": "orbital make-up of the electronic states", "method": {"name": "r²SCAN, with Löwdin's projections of the states", "program": "our DFT code", "known_error": "In our tests on 61 crystals, our DFT code and VASP agreed within 0.05 eV on a centre and 1 point on a share nine times in ten, but another choice of orbitals often changes a share by 10 to 60% of itself, and typically moves a centre by 0.1 eV, or by 0.3 for an early metal's d and 0.7 for a metal's p."}, "notes": ["Our DFT code projects the states on free atoms' orbitals, made orthogonal by Löwdin's method, and our own script averages over energy, so counts and shares are approximate.", "A shell's centre is the mean energy of the middle 80% of its filled states, over all its element's atoms, and its marks are the means around their 10% and 90% points. Its count includes its share of the bonds, so a formally empty shell has one too.", "What a shell has below the lowest energy that is counted, as in the 2s bands of N, O and F, is left out, so its count can be short.", "Energies are from the Fermi level, and states are counted down to −12 eV, or −17 for Hg 5d. A shell may have gaps between its marks, so its centre is a mean and needn't be a level. Weight in a distant band can pull a mark far out, and the centre too.", "Densities of states are of both spins, and are converged to about 5%, except beside narrow peaks and in dips. Those at the Fermi level are averaged over about 0.1 eV, so beside a steep edge they take in its tail.", "The rest of the states lies in shells that aren't named, such as most elements' outer s, or in no orbital, as between the atoms. Most metals' empty p shells aren't projected on, so their neighbours' counts and shares take in part of that weight.", "These states are calculated without spin–orbit coupling, which would split Hg 5d.", "The remaining notes are on the crystal's structure and ground state.", "Without a U, r²SCAN can turn an insulating oxide or halide with moments into a metal.", "r²SCAN can give a metal moments that are too large, or that the real one lacks, and can choose the wrong order."], "caution": "The crystal's structure or ground state is in some doubt; see the notes after the results.", "values": {"filled_shells": {"Cu 3d": {"electrons_per_atom": 9.1, "centre_eV": -2.43, "lower_mark_eV": -5.3, "upper_mark_eV": -0.9}, "Hg 5d": {"electrons_per_atom": 9.9, "centre_eV": -7.54, "lower_mark_eV": -9.1, "upper_mark_eV": -5.6}, "S 3p": {"electrons_per_atom": 4.8, "centre_eV": -5.79, "lower_mark_eV": -9.8, "upper_mark_eV": -3.2}, "F 2p": {"electrons_per_atom": 5.7, "centre_eV": -4.69, "lower_mark_eV": -6.4, "upper_mark_eV": -2.7}}, "states_at_the_fermi_level_per_eV_per_atom": 0.29, "mean_states_per_eV_per_atom_in_ranges_from_the_fermi_level": {"−1.5 to 0 eV": 0.2, "−0.3 to 0 eV": 0.35, "0 to 0.3 eV": 0.24, "0 to 1.5 eV": 0.15}, "shares_at_the_fermi_level_percent": {"Cu 3d": 79, "F 2p": 18, "the rest": 3}, "states_at_the_fermi_level_per_eV_per_atom_of_its_element": {"Cu 3d": 1.24, "Hg 5d": 0.002, "S 3p": 0.008, "F 2p": 0.094}}, "structure": {"origin_choice": 2, "cell": {"a": 10.74}, "sites": [["Cu", "16c", 0, 0, 0], ["Hg", "16d", 0.5, 0.5, 0.5], ["S", "8b", 0.375, 0.375, 0.375], ["F", "48f", 0.3174, 0.125, 0.125]], "relaxed_in": "r²SCAN", "starting_structure": "a measured one from the Crystallography Open Database"}, "ground_state": {"method": "r²SCAN", "program": "our DFT code", "energy_above_hull_meV_per_atom": 7, "magnetic_order": "ferromagnetic", "kind_of_order_is_decided_in_this_method": false}, "notes_on_the_results": {"notes": ["Within 1.5 eV of the Fermi level the density of states, per eV and atom and averaged over about 0.1 eV, is highest (0.44) at −0.35 eV. It stays above half of that from −0.47 to +0.28 eV. Unaveraged, it is under 0.002, as in a gap or a very light band, from about −0.92 to −0.47 eV.", "The remaining notes are on the crystal's structure and ground state.", "The magnetic order is undecided, since the lowest states are too close to rank with confidence.", "The Cu ions lie on a symmetry axis and, by a rough count from the net moment, may have their d level partly filled, and no run started from a Jahn–Teller distortion that alternates from ion to ion. So r²SCAN could have missed a gap that needs such a distortion, or an order of the orbitals or charges."]}, "run_times": {"this_property": ["Our DFT code, r²SCAN single point with density of states (22 atoms, 6×6×6 k-mesh, 11×11×11 k-mesh for the density of states, spin-polarised): 43 s on 16 vCPUs (AMD EPYC)."]}}